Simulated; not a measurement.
{"formula": "GdIn3", "space_group": "Pm-3m", "property": "relaxed structure and ground state", "method": {"name": "B3LYP", "program": "dft", "in_general": "The crystal is relaxed with density functional theory in a plane-wave PAW code, using B3LYP, a hybrid functional that was fitted to molecules, with a fifth of exact exchange, with spin. DFT starts from a learned potential's guess (PET-MAD or PET-OMat) where that lies near the starting structure, and from the starting structure too where the guess goes far. A few collinear magnetic orders are tried wherever a moment survives, and the relaxation keeps the starting symmetry unless such an order lowers it. All this is at 0 K, for perfectly ordered crystals, without zero-point energy, spin–orbit coupling, a Hubbard U or long-range dispersion forces. Here r²SCAN relaxes each crystal first and searches its magnetic orders. B3LYP then relaxes it again on a coarser k-mesh, and its energy is corrected to the usual mesh by the change that r²SCAN shows between the two. In HSE06, where we tested it, that leaves an error of about 2 meV per atom in an insulator, and up to 20 in a metal. Where both functionals give a crystal no moments and a gap of over 0.15 eV, and r²SCAN shows that the coarser mesh displaces its structure, that is corrected in the same way."}, "notes": ["B3LYP began from r²SCAN's result, and ran on a coarser k-mesh. Its energy is corrected to the usual mesh by the change that r²SCAN shows between the two, which in a metal leaves it uncertain by 5 to 20 meV per atom."], "structure": {"cell": {"a": 4.728}, "sites": [["Gd", "1a", 0, 0, 0], ["In", "3c", 0, 0.5, 0.5]], "relaxed_in": "B3LYP", "starting_structure": "a calculated one from the Materials Project", "before_relaxation": {"space_group": "Pm-3m", "cell": {"a": 4.639}, "sites": [["Gd", "1a", 0, 0, 0], ["In", "3c", 0, 0.5, 0.5]]}}, "values": {"volume_Å3_per_atom": 26.42, "density_g_per_cm3": 7.88, "formation_energy_eV_per_atom": -0.433, "band_gap_eV": 0.0, "magnetic_order": "antiferromagnetic", "net_spin_moment_μB_per_formula_unit": 0.0, "largest_atomic_spin_moment_μB": 7.18}, "notes_on_the_results": {"notes": ["Relaxed GdIn₃: space group Pm-3m, 4 atoms in the primitive cell, 26.42 Å³ per atom, 7.88 g/cm³", "Neighbours: Gd has 12 In at 3.34 Å [cuboctahedron]. In has 4 Gd at 3.34 Å and 8 In at 3.34 Å [cuboctahedron].", "Formation energy: −0.433 eV per atom, from ferromagnetic hcp Gd (space group P6_3/mmc) and tetragonal In (space group I4/mmm).", "Magnetism: undecided, since B3LYP can't rank its best parallel and opposed orders. The results here are for the one that is antiferromagnetic, with no net moment. Spins are opposed in 2/3 of the Gd–Gd pairs at 4.73 Å and in 2/3 at 6.69 Å. The spins form alternating (110) layers, 3.3 Å apart. The moments within atomic spheres, whose radii are about 0.4 of each atom's shortest bond and so grow with it, are Gd ±7.18 μB. r²SCAN searched the magnetic orders from four collinear starts, and its best with opposed spins was then relaxed in B3LYP, as were parallel spins. In B3LYP it lies 26 meV per Gd below them, give or take 80 on these k-meshes, which is too little to rank them. The order that can't be ranked against this one has a net moment. In r²SCAN itself, the best order with opposed spins lies 41 meV per Gd below parallel spins.", "r²SCAN had relaxed the crystal to 24.84 Å³ per atom.", "Band gap (B3LYP): none, so it is a metal."]}, "run_times": {"this_calculation": ["r²SCAN single point, 11 runs (spin-polarised): from 5 s (4 atoms, 5×5×5 k-mesh) to 21 s (8 atoms, 432 k-points) on 4 vCPUs (AMD EPYC), summing to 1.8 min.", "r²SCAN relaxation (4 atoms, 500 k-points, spin-polarised, 4 steps): 10 s on 4 vCPUs (AMD EPYC).", "r²SCAN relaxation (4 atoms, 2,000 k-points, spin-polarised, 4 steps): 7 s on 16 vCPUs (AMD EPYC).", "B3LYP single point, 4 runs (spin-polarised): from 2.0 min to 3.8 min (both of those: 8 atoms, 128 k-points) on 16 vCPUs, summing to 11 min.", "PBEsol+U single point, 4 runs (spin-polarised): from 3 s (4 atoms, 32 k-points) to 4 s (8 atoms, 16 k-points) on 4 vCPUs (AMD EPYC), summing to 14 s.", "PBEsol+U search for the lowest filling of the orbitals, 2 runs (spin-polarised, light settings): 2 s (4 atoms, 32 k-points) and 4 s (8 atoms, 16 k-points) on 4 vCPUs (AMD EPYC).", "B3LYP relaxation, 2 runs (spin-polarised, 5 steps): 3.5 min (4 atoms, 256 k-points) and 16 min (8 atoms, 128 k-points) on 16 vCPUs.", "Together these used 8.3 vCPU-hours."]}}